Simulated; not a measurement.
{"formula": "Cs3Ba2NpSe6", "space_group": "C2/m", "property": "refractive index and optical absorption", "method": {"name": "r²SCAN+rVV10 by independent particles, moved to HSE06's gap, without excitons, local fields, phonons or spin–orbit coupling", "program": "dft", "known_error": "We have no test on magnets, and in our tests on 54 other crystals with direct gaps over 1.2 eV, it missed the refractive index measured below the gap by 3% on average."}, "notes": ["Spin–orbit coupling, which is left out, splits a partly filled f shell, and may change the gap and this spectrum markedly.", "The onsets share the error of HSE06's gap. We have no test on such magnets, and in our tests on four magnetic dioxides of actinides HSE06 missed the measured gap by 0.3 eV on average.", "The remaining notes are on the crystal's structure and ground state.", "A partly filled 5f shell has several states in r²SCAN, and a calculation can end in one that is up to 0.1 eV per atom above the lowest, with another gap and another ranking of the magnetic orders.", "The ground state's moments on neptunium are the spins alone, without the orbital moments that spin–orbit coupling brings. The real moments on neptunium, and their order, may be quite different, or they may vanish.", "r²SCAN puts the filled 5f levels of neptunium too high and the empty ones too low, so the real gap may be much wider than r²SCAN's.", "With spin–orbit coupling a gap in r²SCAN+rVV10 is usually too narrow, so it needn't be nearer the real one than the gap without.", "r²SCAN+rVV10 can choose the wrong magnetic order, or give one to a crystal that really has none."], "caution": "Some of these results are doubtful; see the notes after them.", "values": {"refractive_index_at_long_wavelengths": 2.28, "electronic_permittivity": 5.21, "refractive_index_at_589_nm": 2.67, "refractive_index_at_589_nm_by_polarisation": {"perpendicular to the ab plane": 2.41, "along a": 2.74, "along b": 2.85}, "birefringence_at_long_wavelengths": 0.077, "birefringence_at_589_nm": 0.438, "abbe_number": null, "onset_of_direct_absorption_at_1_per_μm_eV": 1.62, "onset_above_band_gap_eV": 0.29, "onset_of_direct_absorption_at_10_per_μm_eV": 2.1, "direct_absorption_at_589_nm_per_μm": 10, "efficiency_of_an_ideal_solar_cell_0.5_μm_thick_by_direct_absorption_percent": 25.9}, "structure": {"cell": {"a": 7.93, "b": 13.665, "c": 8.657, "beta": 107.65}, "sites": [["Cs", "2a", 0, 0, 0], ["Cs", "4g", 0, 0.3229, 0], ["Ba", "4h", 0, 0.1655, 0.5], ["Np", "2d", 0, 0.5, 0.5], ["Se", "4i", 0.2805, 0, 0.6998], ["Se", "8j", 0.2091, 0.3555, 0.6945]], "relaxed_in": "r²SCAN+rVV10", "starting_structure": "a calculated one from the Alexandria database"}, "ground_state": {"method": "r²SCAN+rVV10", "program": "dft", "energy_above_hull_meV_per_atom": 22, "magnetic_order": "antiferromagnetic"}, "notes_on_the_results": {"notes": ["Every transition is moved up by 0.69 eV, which makes the least direct gap 1.34 eV, as in HSE06. That is also its band gap, to within 0.02 eV.", "The transition across r²SCAN+rVV10's least direct gap is forbidden or nearly so: its Kane energy 2|p|²/m is under 0.01 eV. The first transition at that point whose mean Kane energy is 1 eV or more lies 2.71 eV higher.", "Some polarisation reaches 1 per μm at 1.47 eV, and at 1.70 eV all of them do, a spread of 0.22 eV. The first polarisation lies at 5° from a and the last at 21° from a, 27° apart. In between, the strongest absorption falls back to 1.0 per μm, at 1.56 eV.", "Up to 8 eV, the mean ε₂, smoothed by 0.1 eV, has 5 peaks, of which the lowest in energy and the most prominent are 2.7 at 2.2 eV, 3.9 at 3.3 eV, 3.6 at 4.0 eV and 6.0 at 7.4 eV.", "Light of 589 nm lies above the direct gap, so the index there is the real part of a complex one, which we haven't tested and which can change fast with the wavelength. The mean index doesn't rise from 656 nm to 486, where it is 2.65 and 2.30, so it has no Abbe number.", "Sunlight (AM1.5G) offers 35.3 mA/cm² above the band gap of 1.33 eV, of which a film 500 nm thick on a mirror, with no reflection at its front, absorbs 27.5. With only the radiative loss of a perfect absorber with that gap, a film's efficiency would be 25.9%. That is as uncertain as the absorption near the edge.", "The shift exceeds the gap that it corrects, so the strength of the absorption near the edge is uncertain. Where that absorption is strong, the index is uncertain too, even at long wavelengths. In a magnet one shift for all transitions is crude, and those within an ion's own shell, which colour many such crystals, are missing. With Np, spin–orbit coupling could lower the edge by anything from almost nothing to about 1.2 eV, and no value from this spectrum is corrected for that. If p, d or f levels of Np form a band edge, spin–orbit coupling mixes them, which can brighten a weak or forbidden transition, though not one that parity forbids, and can shrink the spread between polarisations. r²SCAN+rVV10 misplaces the f levels of Np, so the transitions from or to them are unreliable.", "The remaining notes are on the crystal's structure and ground state.", "The ground state's band edges weren't searched for again with spin–orbit coupling, so its gap with that may be too wide."]}, "run_times": {"this_property": ["HSE06 single point with band energies, with its SCF unconverged, 2 runs (24 atoms, 8 k-points, bands at 4 k-points, spin-polarised): 3.4 to 6.9 min each on 32 vCPUs (Intel Xeon).", "PBEsol+U single point, 6 runs (24 atoms, 4 k-points, spin-polarised): 60 s to 2.4 min each on 4 vCPUs (Intel Xeon), summing to 11 min.", "PBEsol+U search for the lowest filling of the orbitals (24 atoms, 4 k-points, spin-polarised, light settings): 3.5 min on 4 vCPUs (Intel Xeon).", "HSE06 single point with band energies (24 atoms, 8 k-points, bands at 4 k-points, spin-polarised): 17 min on 32 vCPUs (Intel Xeon).", "r²SCAN+rVV10 single point with independent-particle optics, 2 runs (24 atoms, 48 k-points, spin-polarised): 3.4 min (1 k-point for the optics, 85 empty bands) and 2.9 h (194 empty bands, k·p interpolation between the k-points) on 16 vCPUs (Intel Xeon).", "Together these used 62 vCPU-hours."]}}